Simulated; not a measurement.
{"formula": "GdRu2SiC", "space_group": "Cmcm", "property": "altermagnetism and spin splitting", "method": {"name": "r²SCAN", "program": "dft", "known_error": "Its classing of a given order agreed with a second analysis for all 137 antiferromagnets in our tests, so it is as sure as the calculated order and structure."}, "notes": ["The remaining notes are on the crystal's structure and ground state.", "r²SCAN can choose the wrong magnetic order in a metal."], "values": {"is_altermagnet": false, "largest_spin_moment_within_a_sphere_μB": 6.99}, "structure": {"cell": {"a": 3.835, "b": 11.052, "c": 7.133}, "sites": [["Gd", "4c", 0, 0.4509, 0.25], ["Ru", "8f", 0, 0.1642, 0.0574], ["Si", "4c", 0, 0.7297, 0.25], ["C", "4a", 0, 0, 0]], "relaxed_in": "r²SCAN", "starting_structure": "a measured one from the Crystallography Open Database"}, "ground_state": {"method": "r²SCAN", "program": "dft", "energy_above_hull_meV_per_atom": 0, "magnetic_order": "antiferromagnetic"}, "notes_on_the_results": {"notes": ["In the calculated order, spins are parallel out to 3.73 Å, and opposed in all of the Gd–Gd pairs at 3.83 Å and in all at 5.35 Å. The real crystal's pattern can be another.", "It isn't an altermagnet, since a translation takes one spin's atoms to the other's, which makes the two spins' bands the same at every k-point. None of the orders that were searched is one."]}}